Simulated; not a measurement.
{"formula": "Ca2NiC2", "space_group": "C2/c", "property": "relaxed structure and formation energy", "method": {"name": "r²SCAN", "program": "dft", "known_error": "On alloys and other crystals with few anions or none in our tests, it missed measured formation enthalpies by 0.05 eV per atom and volumes by 1.5% on average. Its competing phases and elements may have used one too. Put on one zero, their energies agreed within 0.13 meV per atom in nine of ten, but about one magnetic run in fifty ended in another state."}, "notes": ["A learned potential took the relaxation's first steps, and DFT finished it. No distortion of lower symmetry was looked for, except any that an order of spins or orbitals brings, so the crystal may be unstable against one.", "The hull is built from a list of measured and predicted phases of these elements, in the same method. Most of those were relaxed by a learned potential and then loosely by DFT, which in a few left the potential's cell as it was.", "In our tests the cohesive energies of 22 transition metals missed by 0.4 eV per atom on average, and a compound carries its elements' errors in proportion.", "The states at the Fermi level are averaged over about 0.1 eV.", "The formation energy is relative to fcc Ca, ferromagnetic fcc Ni and graphite.", "Our list of phases has no other structure of this formula, so none was compared."], "values": {"formation_energy_eV_per_atom": -0.184, "energy_above_hull_meV_per_atom": 58, "cohesive_energy_eV_per_atom": 4.99, "band_gap_eV": 0.0, "states_at_fermi_level_per_eV_per_atom": 0.48, "unenhanced_sommerfeld_coefficient_mJ_per_K2_per_mol_of_atoms": 1.12, "density_g_per_cm3": 3.17, "volume_Å3_per_atom": 17.07, "magnetic_order": "none", "dimensions_of_bonding": 3, "is_polar": false, "nearest_neighbours_Å": {"C–C": 1.33, "Ni–C": 1.81, "Ca–C": 2.61}, "neighbours": {"Ca": "5 C (3 at 2.61 to 2.65 and 2 at 3.06 to 3.09 Å) and 3 Ni (1 at 2.86, 1 at 2.91 and 1 at 2.93 Å) [1 more C at 3.31 Å]", "Ni": "2 C at 1.81 Å (176° apart)", "C": "1 C at 1.33 Å, 1 Ni at 1.81 Å (C–C–Ni 174°) and 5 Ca (3 at 2.61 to 2.65 and 2 at 3.06 to 3.09 Å)"}, "shortest_distances_of_other_pairs_Å": {"Ca–Ca": 3.43}, "lowest_mixture_of_other_formulas": [{"formula": "Ca4Ni3C5", "space_group": "C2/m", "share_of_atoms": 0.8, "formation_energy_eV_per_atom": -0.264, "structure_is_from": "the Materials Project"}, {"formula": "Ca2C3", "space_group": "C2/m", "share_of_atoms": 0.111, "formation_energy_eV_per_atom": -0.28, "structure_is_from": "our own calculations"}, {"formula": "Ca", "share_of_atoms": 0.089}], "energy_above_that_mixture_meV_per_atom": 58}, "structure": {"cell": {"a": 12.393, "b": 4.494, "c": 7.703, "beta": 127.25}, "sites": [["Ca", "8f", 0.1336, 0.229, 0.2151], ["Ni", "4e", 0, 0.7187, 0.25], ["C", "8f", 0.1832, 0.2686, 0.9311]], "relaxed_in": "r²SCAN", "before_relaxation": {"source": "a calculated one from the Alexandria database", "space_group": "C2/c", "cell": {"a": 12.531, "b": 4.508, "c": 7.739, "beta": 127.37}, "sites": [["Ca", "8f", 0.1326, 0.2287, 0.2147], ["Ni", "4e", 0, 0.7189, 0.25], ["C", "8f", 0.1836, 0.2686, 0.9322]]}}, "notes_on_the_results": {"notes": ["Through its 5 C, Ca shares faces with 2 Ca, edges with 5 Ca, and corners with 4 Ca (Ca–C–Ca 117 to 120°). That count leaves out Ni.", "No lower state came from starting with parallel or opposed spins."]}, "run_times": {"relaxation_and_ground_state": ["The learned potential PET-OMat, first guess at the structure, which DFT may not use (10 atoms): 10 s on 4 vCPUs (AMD EPYC).", "r²SCAN single point, 2 runs (10 atoms): 8 s (192 k-points, light settings) and 15 s (60 k-points, spin-polarised) on 4 vCPUs (AMD EPYC).", "r²SCAN single point, 9 runs: from 8 s to 15 s (both of those: 10 atoms, 192 k-points, spin-polarised, light settings) on 16 vCPUs (AMD EPYC), summing to 97 s.", "r²SCAN relaxation (10 atoms, 240 k-points, 6 steps): 13 s on 16 vCPUs (AMD EPYC).", "r²SCAN single point with band energies (10 atoms, 288 k-points, bands at 362 k-points): 21 s on 16 vCPUs (AMD EPYC).", "Together these used 37 vCPU-minutes."]}}